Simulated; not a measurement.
{"formula": "TaRh3", "space_group": "Pm-3m", "property": "relaxed structure and ground state", "method": {"name": "r²SCAN+D3", "program": "dft", "in_general": "The crystal is relaxed with density functional theory in a plane-wave PAW code, using r²SCAN+D3, with spin. That is r²SCAN, a meta-GGA functional, with the D3(BJ) correction for dispersion forces. DFT starts from a learned potential's guess (PET-MAD or PET-OMat) where that lies near the starting structure, and from the starting structure too where the guess goes far. A few collinear magnetic orders are tried wherever a moment survives, and the relaxation keeps the starting symmetry unless such an order lowers it. All this is at 0 K, for perfectly ordered crystals, without zero-point energy, spin–orbit coupling or a Hubbard U. D3 adds an attraction between pairs of atoms, whose strength goes by their elements and their numbers of neighbours. It is used with Becke–Johnson damping and without its three-body term. D4 has one, but its pair terms differ too, since they depend on charges and have other fitted numbers. In the binding between layers, chains or molecules, that difference outweighed the triples in about half of 38 crystals that we compared. For some elements the pairs' strength can change abruptly with the number of neighbours, which put steps of up to 75 meV per atom in the energies of their measured crystals as we scaled the cells. Such steps turned up with Cr, Mn, Fe, Co, Ni, Ge, Mo, Tc, Ru, Pd, In, Sn, W, Re, Tl and Pb, though seldom with some of them."}, "values": {"volume_Å3_per_atom": 14.24, "density_g_per_cm3": 14.27, "formation_energy_eV_per_atom": -0.656, "band_gap_eV": 0.0, "magnetic_order": "none"}, "structure": {"cell": {"a": 3.848}, "sites": [["Ta", "1a", 0, 0, 0], ["Rh", "3c", 0, 0.5, 0.5]], "relaxed_in": "r²SCAN+D3", "starting_structure": "a measured one from the Crystallography Open Database", "before_relaxation": {"space_group": "Pm-3m", "cell": {"a": 3.86}, "sites": [["Ta", "1a", 0, 0, 0], ["Rh", "3c", 0, 0.5, 0.5]]}}, "measured": ["Measured at an unlisted temperature: a = 3.860 Å (Transactions of the American Institute of Mining, Metallurgical and Petroleum Engineers 215, 976, 1959; COD 1537859). The relaxed volume is 0.9% smaller."], "notes_on_the_results": {"notes": ["Relaxed TaRh₃: space group Pm-3m, 4 atoms in the primitive cell, 14.24 Å³ per atom, 14.27 g/cm³", "Neighbours: Ta has 12 Rh at 2.72 Å [cuboctahedron]. Rh has 4 Ta at 2.72 Å and 8 Rh at 2.72 Å [cuboctahedron]. The shortest Ta–Ta distance is 3.85 Å.", "Formation energy: −0.656 eV per atom, from bcc Ta (space group Im-3m) and fcc Rh (space group Fm-3m).", "Magnetism: no moments. No lower state came from starting with parallel spins.", "Band gap (r²SCAN+D3): none, so it is a metal. The density of states at the Fermi level, averaged over about 0.1 eV, is 0.46 per eV per atom."]}, "run_times": {"this_calculation": ["r²SCAN+D3 single point, 4 runs (4 atoms): from 4 s (9×9×9 k-mesh, spin-polarised, light settings) to 5 s (256 k-points, spin-polarised) on 4 vCPUs, summing to 17 s.", "r²SCAN+D3 relaxation, 2 runs (4 atoms, 5 steps): 5 s (686 k-points) and 10 s (3,456 k-points) on 4 vCPUs (AMD EPYC).", "r²SCAN+D3 single point with band energies (4 atoms, 686 k-points, bands at 140 k-points): 6 s on 4 vCPUs (AMD EPYC).", "s-dftd3, D3 dispersion energies at several volumes (4 atoms): 1 s on 4 vCPUs (AMD EPYC).", "Together these used 2.6 vCPU-minutes."]}}